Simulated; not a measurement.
{"material": "rutile TiO₂ with 2 Al for Ti and 1 Mo for Ti in 16 formula units, in the lowest arrangement found, stress-free", "wanted": "its energy against competing phases", "series": ["rutile TiO₂ with 2 Al for Ti in 16 formula units, made neutral, in the lowest arrangement found, stress-free: what makes it neutral changes", "rutile TiO₂ with n times 2 Al for Ti and 1 Mo for Ti, in the lowest arrangement found, stress-free: the share changes", "rutile TiO₂ with 2 M for Ti and 1 Mo for Ti in 16 formula units, in the lowest arrangement found, stress-free: M changes", "rutile TiO₂ with 2 Al for Ti and 1 M for Ti in 16 formula units, in the lowest arrangement found, stress-free: M changes"], "method": "Plane-wave PAW DFT in VASP 6.6.1 (a patched build, r10), at 0 K and without spin, in a neutral periodic cell, Ti₁₃Al₂MoO₃₂. It has a cutoff of 600 eV, mostly the GW potentials, a correction for Pulay stress, and 8 k-points, moved a quarter of a step off Γ. The learned potential PET-MAD relaxed all 27 distinct arrangements of the added and missing atoms. It then searched for distortions from 201 shaken starts, and PBEsol relaxed its lowest 3 minima and went on from the lowest. The arrangements had two searches, of which the second and longer favoured symmetric ones, and replaced the first only if PBEsol put it 3 meV per formula unit lower. Each functional relaxed the atoms and the lattice itself, and went on downhill wherever a vibration at Γ was unstable, alone or with a strain, whose stiffness was taken from the learned potential. So only distortions with this cell's period were tried. Each other phase has its own search and relaxations, in a cell and on a k-mesh of its own. The α-PbO₂-type cell had no test of its vibrations in DFT. HSE06's energies are for the r²SCAN+rVV10 structures, as PBEsol's on a fine k-mesh plus the hybrid's change from it on a coarse one.", "definitions": "A formula unit is that of the undoped host, TiO₂, with its share of any added or missing atoms. Energies have no zero-point or thermal part, and no surfaces. A cell's framework is the bonds of the cations on Ti's sites, up to 1.3 times each one's mean length. The cell counts as its phase while it keeps most of the ideal framework's bonds, gains few others, and keeps roughly its shape, so it may be tilted, distorted, or rebuilt around a dopant. Coordinations are Hoppe's effective ones.", "known_errors": ["Against measurements, where the first method is judged by marks that were set beforehand.", "The enthalpy from undoped rutile to anatase, brookite and α-PbO₂-type TiO₂, in r²SCAN+rVV10, PBEsol, the LDA and HSE06: 3 changes are off by 169%, 287%, 240% and 305% of their mean size (mark 50%); the sign is right in 0, 0, 0 and 0 of 3 (mark 100%). That misses.", "Every method here puts undoped anatase, brookite and α-PbO₂-type TiO₂ below rutile, though all three are measured to lie above it.", "In four cases, finer k-meshes moved these energies by up to 1.5 meV per formula unit (6% of that difference), and HSE06's by up to 4 meV (1% of that one).", "A doped cell is one arrangement, and not an average over them. So the arrangement, and the cell's shape, can decide the sign of a change, and of a trend with the share.", "The learned potential slightly favours polar forms. Of the first 135 cells that were searched again from another seed, two ended lower, by 1 and 4 meV per formula unit. "], "the anatase phase's energy over the rutile one's, in meV per formula unit": {"r²SCAN+rVV10": 28.3, "PBEsol": -26.6, "LDA": 2.7, "HSE06": -57.6, "methods_agree_on_the_sign": "no"}, "the α-PbO₂-type phase's energy over the rutile one's, in meV per formula unit": {"r²SCAN+rVV10": -15.2, "PBEsol": -9.7, "LDA": -14.4, "HSE06": 2.6, "methods_agree_on_the_sign": "no"}, "changes": {"from": "rutile TiO₂, stress-free", "the anatase phase's energy over the rutile one's, in meV per formula unit": {"r²SCAN+rVV10": 32.6, "PBEsol": 36.2, "LDA": 37.3, "HSE06": 33.7, "methods_agree_on_the_sign": "yes"}, "the α-PbO₂-type phase's energy over the rutile one's, in meV per formula unit": {"r²SCAN+rVV10": 11.4, "PBEsol": 12.7, "LDA": 14.1, "HSE06": 8.8, "methods_agree_on_the_sign": "yes"}}, "each_phase_in_r²SCAN+rVV10": {"rutile": {"space_group": "Cm", "a_b_c_A": [4.572, 4.572, 2.936], "volume_per_formula_unit_A3": 30.69, "mean_bond_A_and_coordination": {"Ti": [1.945, 5.8], "Al": [1.914, 6.0], "Mo": [1.903, 5.7]}, "framework's_bonds": {"ideal": 96, "lost": 0, "new": 0}, "largest_shift_from_an_ideal_site_A": 0.22, "HSE06_gap_eV": 3.04}, "anatase": {"space_group": "P-4m2", "a_b_c_A": [3.759, 3.759, 9.499], "volume_per_formula_unit_A3": 33.56, "mean_bond_A_and_coordination": {"Ti": [1.941, 5.9], "Al": [1.905, 6.0], "Mo": [1.904, 6.0]}, "framework's_bonds": {"ideal": 96, "lost": 0, "new": 0}, "largest_shift_from_an_ideal_site_A": 0.1, "HSE06_gap_eV": 3.61}, "α-PbO₂-type": {"space_group": "P1", "a_b_c_A": [4.518, 5.48, 4.871], "volume_per_formula_unit_A3": 30.15, "mean_bond_A_and_coordination": {"Ti": [1.935, 5.4], "Mo": [1.869, 5.1], "Al": [1.909, 5.9]}, "framework's_bonds": {"ideal": 96, "lost": 0, "new": 0}, "largest_shift_from_an_ideal_site_A": 0.2, "HSE06_gap_eV": 3.57}}, "run_times": ["a search with the learned potential PET-MAD, 3 runs (48 atoms): 190 to 263 s each on 16 vCPUs (AMD EPYC).", "a search with the learned potential PET-MAD, 3 runs (48 atoms): 229 to 387 s each on 32 vCPUs (AMD EPYC).", "PBEsol relaxation in VASP, 17 runs (48 atoms): 96 to 1,250 s each on 32 vCPUs (AMD EPYC, Intel Xeon).", "PBEsol forces on displaced atoms in VASP, 16 runs (48 atoms): 1,098 to 2,315 s each on 32 vCPUs (AMD EPYC, Intel Xeon).", "r²SCAN+rVV10 relaxation in VASP, 4 runs (48 atoms): 394 to 1,426 s each on 32 vCPUs (AMD EPYC).", "PBEsol permittivity and Born charges by perturbation theory in VASP, 3 runs (48 atoms): 1,712 to 2,849 s each on 32 vCPUs (AMD EPYC, Intel Xeon).", "r²SCAN+rVV10 forces on displaced atoms in VASP, 8 runs (48 atoms): 897 to 1,674 s each on 32 vCPUs (AMD EPYC, Intel Xeon).", "r²SCAN+rVV10 relaxation under constant forces in VASP, 5 runs (48 atoms): 1,424 to 2,343 s each on 32 vCPUs (AMD EPYC, Intel Xeon).", "r²SCAN+rVV10 levels on a fine mesh in VASP (48 atoms): 1,135 s on 32 vCPUs (AMD EPYC).", "PBEsol relaxation under constant forces in VASP, 2 runs (48 atoms): 718 to 889 s each on 32 vCPUs (Intel Xeon).", "PBEsol levels on a fine mesh in VASP, 4 runs (48 atoms): 497 to 1,120 s each on 32 vCPUs (AMD EPYC, Intel Xeon).", "LDA relaxation in VASP, 3 runs (48 atoms): 207 to 1,054 s each on 32 vCPUs (AMD EPYC).", "LDA forces on displaced atoms in VASP, 4 runs (48 atoms): 533 to 933 s each on 32 vCPUs (AMD EPYC, Intel Xeon).", "LDA permittivity and Born charges by perturbation theory in VASP (48 atoms): 6,567 s on 32 vCPUs (Intel Xeon).", "LDA relaxation under constant forces in VASP, 2 runs (48 atoms): 649 to 801 s each on 32 vCPUs (AMD EPYC, Intel Xeon).", "LDA levels on a fine mesh in VASP (48 atoms): 626 s on 32 vCPUs (AMD EPYC).", "HSE06 single point in VASP, 3 runs (48 atoms): 1,162 to 1,956 s each on 32 vCPUs (AMD EPYC).", "dielectric-dependent hybrid single point in VASP (48 atoms): 1,474 s on 32 vCPUs (AMD EPYC)."]}